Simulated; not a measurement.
{"formula": "GaMo4Se8", "space_group": "F-43m", "property": "pair of antisites", "of": {"defect": "Ga and Mo on each other's sites", "charge": 0}, "method": {"name": "r²SCAN supercell, relaxed in a fixed cell", "program": "dft", "known_error": "It wasn't checked against measurement; in our tests larger cells changed it by up to 0.52 eV, and may change it by more where the two atoms aren't neighbours or leave their sites."}, "notes": ["Two nearby atoms of unlike elements, from among Ga and Mo, were exchanged in a ferromagnetic supercell of 65 atoms that repeats every 10.3 Å, and all atoms were relaxed in the fixed cell.", "Only the neutral defect was calculated, though in a crystal with a gap a charged one may cost less.", "The remaining notes are on the crystal's structure and ground state.", "r²SCAN can choose the wrong magnetic order, or give one to a crystal that really has none."], "caution": "The crystal's structure or ground state is in some doubt; see the notes after the results.", "values": {"energy_to_exchange_two_nearby_atoms_eV": 2.96}, "structure": {"cell": {"a": 10.252}, "sites": [["Ga", "4a", 0, 0, 0], ["Mo", "16e", 0.4007, 0.4007, 0.4007], ["Se", "16e", 0.1361, 0.1361, 0.1361], ["Se", "16e", 0.6352, 0.6352, 0.6352]], "relaxed_in": "r²SCAN", "starting_structure": "a measured one from the Crystallography Open Database"}, "ground_state": {"method": "r²SCAN", "program": "dft", "energy_above_hull_meV_per_atom": 15, "magnetic_order": "ferromagnetic", "kind_of_order_is_decided_in_this_method": false}, "notes_on_the_results": {"notes": ["The cheapest pair is Ga–Mo (4.33 Å), whose exchange takes 2.96 eV.", "The mean distance to the atoms that were nearest to each site goes from 2.42 to 2.43 Å with Mo on Ga's site (4 Se) and from 2.45 to 2.58 Å with Ga on Mo's site (3 Se). The distances that shorten by 0.4 Å or more, to under 3.6 Å, are 3 Se–Se from 3.89 to 3.44 Å. One Ga atom moves by 0.7 Å.", "The exchanged atoms' moments: Mo +1.3 μB, against +0.2 on its own site. Each is counted in a sphere whose size follows the atom's shortest bond, so part of a change can come from that. The crystal's gap in r²SCAN is 0.29 eV, and the swap leaves 4.0 electrons in it, about 0.1 eV above the valence band.", "The swap is set against the supercell relaxed without it, which lies 0.08 eV under the undistorted crystal. A learned potential (PET-OMat) gave DFT its first guesses, and found no other low minimum by pushing the atoms around this pair, leaving aside any in which it goes back. Also relaxed: Ga–Mo (4.39 Å), 0.15 eV higher; Ga–Mo (4.34 Å), 0.20 eV higher.", "The remaining notes are on the crystal's structure and ground state.", "The magnetic order is undecided, since the lowest states are too close to rank with confidence.", "A distortion to a lower symmetry strains the crystal by up to 0.9% and shifts atoms by up to 0.05 Å, which is averaged out in the structure that is given.", "In r²SCAN, a gap as narrow as this crystal's is often half the real one, or less."]}, "run_times": {"this_property": ["The learned potential PET-OMat, relaxations of a supercell with an antisite pair (65 atoms, 3 defect positions): 75 s on 16 vCPUs (AMD EPYC).", "r²SCAN relaxation in a fixed cell, 4 runs (65 atoms, 12 k-points, spin-polarised): from 4.2 min (8 steps) to 8.6 min (9 steps) on 16 vCPUs, summing to 27 min.", "r²SCAN single point, 10 runs (spin-polarised): from 35 s (13 atoms, 180 k-points) to 8.1 min (65 atoms, 36 k-points) on 16 vCPUs (AMD EPYC), summing to 37 min.", "r²SCAN single point (13 atoms, 60 k-points, spin-polarised): 37 s on 4 vCPUs (AMD EPYC).", "Together these used 17 vCPU-hours.", "Its runs, timed or not, include those on the perfect crystal."]}}